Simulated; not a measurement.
{"formula": "ThRuAl", "space_group": "Pnma", "property": "Bader charges", "method": {"name": "r²SCAN, with Bader's analysis of the density", "program": "our DFT code", "known_error": "In our tests on over 100 crystals, our DFT code's and VASP's mean charges of an element differed by 0.01 e in the median, and by about 0.3 e at most, in perchlorates, where our DFT code's match a calculation with all the electrons."}, "notes": ["A Bader charge is not an oxidation state: in a salt it's usually smaller, and in an alloy it also counts how the atoms share the space.", "Our own script averages the atoms' charges, and gives any maximum of the density on a bond between two like atoms of a non-metal or metalloid to those atoms.", "Electrons between the atoms, as in an electride, count as an atom's unless the density has a maximum there.", "The values leave out spin–orbit coupling."], "structure": {"cell": {"a": 6.934, "b": 4.196, "c": 8.305}, "sites": [["Th", "4c", 0.0393, 0.25, 0.1819], ["Ru", "4c", 0.2538, 0.25, 0.8746], ["Al", "4c", 0.1258, 0.25, 0.5553]], "relaxed_in": "r²SCAN", "starting_structure": "a calculated one from the Alexandria database"}, "values": {"mean_charges_e": {"Th": 1.4, "Ru": -2.4, "Al": 1.0}, "mean_basin_volumes_Å3": {"Th": 22.2, "Ru": 26.8, "Al": 11.4}}, "ground_state": {"method": "r²SCAN", "program": "our DFT code", "energy_above_hull_meV_per_atom": 0, "magnetic_order": "none"}, "run_times": {"this_property": ["Our DFT code, r²SCAN single point with Bader charges (12 atoms, 360 k-points): 56 s on 4 vCPUs (Intel Xeon)."]}}